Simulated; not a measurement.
{"formula": "SnV4S8", "space_group": "F-43m", "property": "a calculation that gave no result", "of": {"calculation": "the electrons' response", "settings": {"functional": "hse06"}}, "method": {"name": "the electrons' response in HSE06, for the crystal as relaxed in r²SCAN", "program": "dft"}, "notes": ["The remaining notes are on the crystal's structure and ground state.", "r²SCAN can choose the wrong magnetic order, or give one to a crystal that really has none."], "caution": "The crystal's structure or ground state is in some doubt; see the notes after the results.", "structure": {"cell": {"a": 9.986}, "sites": [["Sn", "4a", 0, 0, 0], ["V", "16e", 0.3924, 0.3924, 0.3924], ["S", "16e", 0.1396, 0.1396, 0.1396], ["S", "16e", 0.6236, 0.6236, 0.6236]], "relaxed_in": "r²SCAN", "starting_structure": "a calculated one, made by putting other elements into a structure from the Materials Project or the Crystallography Open Database and relaxing it with the learned potential PET-OMat"}, "ground_state": {"method": "r²SCAN", "program": "dft", "energy_above_hull_meV_per_atom": 12, "magnetic_order": "antiferromagnetic"}, "notes_on_the_results": {"notes": ["The electrons, or their response, did not reach self-consistency.", "The remaining notes are on the crystal's structure and ground state.", "In its magnetic order, a distortion strains the crystal by up to 1.1% and shifts atoms by up to 0.04 Å, which is averaged out in the structure that is given.", "Calculated moments can open a gap as narrow as this crystal's in one that is really a metal, as r²SCAN's do in TaSe₂, though a real gap may also be wider."]}, "run_times": {"this_calculation": ["HSE06 single point (26 atoms, 3×3×3 k-mesh, spin-polarised): 10 min on 16 vCPUs (Intel Xeon).", "HSE06 DFPT permittivity and Born charges with their ground state, stopped by an error, 2 runs (26 atoms, 3×3×3 k-mesh, spin-polarised): 16 to 20 min each on 32 vCPUs (Intel Xeon).", "Together these used 22 vCPU-hours."]}}